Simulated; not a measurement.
{"series": "A free film of tetragonal (P4₂/nmc) ZrO2 with (110) faces, 6 layers of cations thick, at its crystal's own lattice, bare", "what_changes": "the cell, in which a larger one allows more reconstructions", "about": "These values are gathered from the members' own records, and the series may have further members that aren't given here. A pair of members is compared in the methods that have both. The methods disagree on it if two put it in opposite orders, each by more than any stated margin, and it's otherwise too close to tell if one is within that margin. Signs are counted likewise. A percentage is null where the mean size is within the margin. Agreement between methods doesn't show that they're right.", "quantities": [{"quantity": "the mean surface energy of its two faces, in J/m²", "methods_and_checks": ["Single points, in VASP unless another code is named, on r²SCAN+rVV10 structures that the learned potential PET-MAD searched, at 0 K with static nuclei. One-shot HSE06 is HSE06's energy and levels on r²SCAN+rVV10's orbitals, without self-consistency. r²SCAN+rVV10's bare surface energies, as means over Wulff shapes, against 17 measured on oxides, nearly all by calorimetry on powders: 28% off on average (our mark is 25%), and 7 are too large in size; the changes between them are 79% off (mark 50%), and 37 of 49 go the right way. This missed our marks. The measurements disagree too: monoclinic ZrO2 has 3.45 J/m² by its heat of solution (Radha et al., 2009), and 1.93 by that of adsorbing water (Drazin and Castro, 2015). r²SCAN+rVV10's shifts of the outer atoms, against 18 from diffraction on TiO2, Al2O3, MgO and ZnO: 64% off on average (our mark is 40%), and 12 are too large in size; 16 of 18 have the right sign. This missed our marks. A search with twice the effort, from another seed, found a lower form, by over 0.02 J/m², in 0 of 40 bare films that keep their phase. The largest gain was 0.00 J/m², or 0% of their mean surface energy. The records give the forms so found, but a film with no such start may have missed as much."], "members": [{"member": "1×1", "note": "A film that we count as having left this phase is 0.54 J/m² lower in r²SCAN+rVV10. Any faces with which it leaves its phase are passed over, so its faces needn't be those that it has at other thicknesses.", "r²SCAN+rVV10": 2.137, "r²SCAN": 1.874, "PBEsol": 1.825, "LDA": 2.152, "one-shot HSE06": 1.785, "HSE06": 1.784}, {"member": "1×2", "note": "It keeps its phase only while its symmetry is held.", "r²SCAN+rVV10": 2.051, "r²SCAN": 1.794, "PBEsol": 1.685, "LDA": 1.963, "one-shot HSE06": 1.657, "HSE06": 1.656}, {"member": "2×1", "note": "It keeps its phase only while its symmetry is held.", "r²SCAN+rVV10": 2.026, "r²SCAN": 1.767, "PBEsol": 1.651, "LDA": 1.929, "one-shot HSE06": 1.621, "HSE06": 1.621}], "agreement": {"margin": 0.02, "all methods": {"on_each_member's_sign": {"agree": 3, "disagree": 0}, "on_each_pair's_order": {"agree": 3, "disagree": 0}}, "r²SCAN against r²SCAN+rVV10": {"on_each_member's_sign": {"agree": 3, "disagree": 0}, "on_each_pair's_order": {"agree": 3, "disagree": 0}, "mean_difference": -0.26, "mean_absolute_difference_as_percent_of_the_mean_size": 12.5, "mean_absolute_difference_in_changes_between_members_as_percent_of_their_mean_size": 5.4}, "PBEsol against r²SCAN+rVV10": {"on_each_member's_sign": {"agree": 3, "disagree": 0}, "on_each_pair's_order": {"agree": 3, "disagree": 0}, "mean_difference": -0.351, "mean_absolute_difference_as_percent_of_the_mean_size": 16.9, "mean_absolute_difference_in_changes_between_members_as_percent_of_their_mean_size": 56.8}, "LDA against r²SCAN+rVV10": {"on_each_member's_sign": {"agree": 3, "disagree": 0}, "on_each_pair's_order": {"agree": 3, "disagree": 0}, "mean_difference": -0.0567, "mean_absolute_difference_as_percent_of_the_mean_size": 3.2, "mean_absolute_difference_in_changes_between_members_as_percent_of_their_mean_size": 100.9}, "one-shot HSE06 against r²SCAN+rVV10": {"on_each_member's_sign": {"agree": 3, "disagree": 0}, "on_each_pair's_order": {"agree": 3, "disagree": 0}, "mean_difference": -0.384, "mean_absolute_difference_as_percent_of_the_mean_size": 18.5, "mean_absolute_difference_in_changes_between_members_as_percent_of_their_mean_size": 47.7}, "HSE06 against r²SCAN+rVV10": {"on_each_member's_sign": {"agree": 3, "disagree": 0}, "on_each_pair's_order": {"agree": 3, "disagree": 0}, "mean_difference": -0.384, "mean_absolute_difference_as_percent_of_the_mean_size": 18.6, "mean_absolute_difference_in_changes_between_members_as_percent_of_their_mean_size": 46.8}}}, {"quantity": "the film's energy over the compound's usual crystal, in meV per cation", "methods_and_checks": ["Single points, in VASP unless another code is named, on r²SCAN+rVV10 structures that the learned potential PET-MAD searched, at 0 K with static nuclei. One-shot HSE06 is HSE06's energy and levels on r²SCAN+rVV10's orbitals, without self-consistency. r²SCAN+rVV10's bare surface energies, as means over Wulff shapes, against 17 measured on oxides, nearly all by calorimetry on powders: 28% off on average (our mark is 25%), and 7 are too large in size; the changes between them are 79% off (mark 50%), and 37 of 49 go the right way. This missed our marks. The measurements disagree too: monoclinic ZrO2 has 3.45 J/m² by its heat of solution (Radha et al., 2009), and 1.93 by that of adsorbing water (Drazin and Castro, 2015). r²SCAN+rVV10's shifts of the outer atoms, against 18 from diffraction on TiO2, Al2O3, MgO and ZnO: 64% off on average (our mark is 40%), and 12 are too large in size; 16 of 18 have the right sign. This missed our marks. A search with twice the effort, from another seed, found a lower form, by over 0.02 J/m², in 0 of 40 bare films that keep their phase. The largest gain was 0.00 J/m², or 0% of their mean surface energy. The records give the forms so found, but a film with no such start may have missed as much."], "members": [{"member": "1×1", "note": "A film that we count as having left this phase is 0.54 J/m² lower in r²SCAN+rVV10. Any faces with which it leaves its phase are passed over, so its faces needn't be those that it has at other thicknesses.", "r²SCAN+rVV10": 649.0, "r²SCAN": 595.5, "PBEsol": 580.8, "LDA": 647.0, "one-shot HSE06": 587.8, "HSE06": 586.4}, {"member": "1×2", "note": "It keeps its phase only while its symmetry is held.", "r²SCAN+rVV10": 625.3, "r²SCAN": 573.4, "PBEsol": 542.3, "LDA": 594.9, "one-shot HSE06": 552.5, "HSE06": 551.1}, {"member": "2×1", "note": "It keeps its phase only while its symmetry is held.", "r²SCAN+rVV10": 618.5, "r²SCAN": 566.0, "PBEsol": 533.1, "LDA": 585.6, "one-shot HSE06": 542.7, "HSE06": 541.4}], "agreement": {"margin": 3.0, "all methods": {"on_each_member's_sign": {"agree": 3, "disagree": 0}, "on_each_pair's_order": {"agree": 3, "disagree": 0}}, "r²SCAN against r²SCAN+rVV10": {"on_each_member's_sign": {"agree": 3, "disagree": 0}, "on_each_pair's_order": {"agree": 3, "disagree": 0}, "mean_difference": -52.6, "mean_absolute_difference_as_percent_of_the_mean_size": 8.3, "mean_absolute_difference_in_changes_between_members_as_percent_of_their_mean_size": 5.2}, "PBEsol against r²SCAN+rVV10": {"on_each_member's_sign": {"agree": 3, "disagree": 0}, "on_each_pair's_order": {"agree": 3, "disagree": 0}, "mean_difference": -78.9, "mean_absolute_difference_as_percent_of_the_mean_size": 12.5, "mean_absolute_difference_in_changes_between_members_as_percent_of_their_mean_size": 56.4}, "LDA against r²SCAN+rVV10": {"on_each_member's_sign": {"agree": 3, "disagree": 0}, "on_each_pair's_order": {"agree": 3, "disagree": 0}, "mean_difference": -21.8, "mean_absolute_difference_as_percent_of_the_mean_size": 3.4, "mean_absolute_difference_in_changes_between_members_as_percent_of_their_mean_size": 101.3}, "one-shot HSE06 against r²SCAN+rVV10": {"on_each_member's_sign": {"agree": 3, "disagree": 0}, "on_each_pair's_order": {"agree": 3, "disagree": 0}, "mean_difference": -69.9, "mean_absolute_difference_as_percent_of_the_mean_size": 11.1, "mean_absolute_difference_in_changes_between_members_as_percent_of_their_mean_size": 47.9}, "HSE06 against r²SCAN+rVV10": {"on_each_member's_sign": {"agree": 3, "disagree": 0}, "on_each_pair's_order": {"agree": 3, "disagree": 0}, "mean_difference": -71.3, "mean_absolute_difference_as_percent_of_the_mean_size": 11.3, "mean_absolute_difference_in_changes_between_members_as_percent_of_their_mean_size": 47.5}}}, {"quantity": "the film's gap, in eV", "methods_and_checks": ["Single points, in VASP unless another code is named, on r²SCAN+rVV10 structures that the learned potential PET-MAD searched, at 0 K with static nuclei. One-shot HSE06 is HSE06's energy and levels on r²SCAN+rVV10's orbitals, without self-consistency. The crystals' ionisation energies in HSE06, one-shot or self-consistent, against 9 from photoemission on oxides and GaN: 7% off on average (our mark is 10%), and 3 are too large in size; the changes between them are 71% off (mark 50%), and 24 of 27 go the right way. This missed our marks. A search with twice the effort, from another seed, found a lower form, by over 0.02 J/m², in 0 of 40 bare films that keep their phase. The largest gain was 0.00 J/m², or 0% of their mean surface energy. The records give the forms so found, but a film with no such start may have missed as much. One-shot gaps are wider than self-consistent ones by 10% in TiO2, 32% in CeO2, and within 5% of them in our other compounds that had both."], "members": [{"member": "1×1", "note": "A film that we count as having left this phase is 0.54 J/m² lower in r²SCAN+rVV10. Any faces with which it leaves its phase are passed over, so its faces needn't be those that it has at other thicknesses.", "r²SCAN+rVV10": 3.62, "one-shot HSE06": 4.83, "HSE06": 4.71}, {"member": "1×2", "note": "It keeps its phase only while its symmetry is held.", "r²SCAN+rVV10": 4.05, "one-shot HSE06": 5.27, "HSE06": 5.15}, {"member": "2×1", "note": "It keeps its phase only while its symmetry is held.", "r²SCAN+rVV10": 3.94, "one-shot HSE06": 5.17, "HSE06": 5.04}], "agreement": {"margin": 0.05, "all methods": {"on_each_member's_sign": {"agree": 3, "disagree": 0}, "on_each_pair's_order": {"agree": 3, "disagree": 0}}, "one-shot HSE06 against r²SCAN+rVV10": {"on_each_member's_sign": {"agree": 3, "disagree": 0}, "on_each_pair's_order": {"agree": 3, "disagree": 0}, "mean_difference": 1.22, "mean_absolute_difference_as_percent_of_the_mean_size": 31.5, "mean_absolute_difference_in_changes_between_members_as_percent_of_their_mean_size": 4.7}, "HSE06 against r²SCAN+rVV10": {"on_each_member's_sign": {"agree": 3, "disagree": 0}, "on_each_pair's_order": {"agree": 3, "disagree": 0}, "mean_difference": 1.1, "mean_absolute_difference_as_percent_of_the_mean_size": 28.3, "mean_absolute_difference_in_changes_between_members_as_percent_of_their_mean_size": 2.3}}}, {"quantity": "the crystal's ionisation energy through the film's faces, as their mean, in eV", "methods_and_checks": ["Single points, in VASP unless another code is named, on r²SCAN+rVV10 structures that the learned potential PET-MAD searched, at 0 K with static nuclei. One-shot HSE06 is HSE06's energy and levels on r²SCAN+rVV10's orbitals, without self-consistency. The crystals' ionisation energies in HSE06, one-shot or self-consistent, against 9 from photoemission on oxides and GaN: 7% off on average (our mark is 10%), and 3 are too large in size; the changes between them are 71% off (mark 50%), and 24 of 27 go the right way. This missed our marks. A search with twice the effort, from another seed, found a lower form, by over 0.02 J/m², in 0 of 40 bare films that keep their phase. The largest gain was 0.00 J/m², or 0% of their mean surface energy. The records give the forms so found, but a film with no such start may have missed as much. One-shot gaps are wider than self-consistent ones by 10% in TiO2, 32% in CeO2, and within 5% of them in our other compounds that had both."], "members": [{"member": "1×1", "note": "A film that we count as having left this phase is 0.54 J/m² lower in r²SCAN+rVV10. Any faces with which it leaves its phase are passed over, so its faces needn't be those that it has at other thicknesses.", "r²SCAN+rVV10": 8.09, "one-shot HSE06": 8.82, "HSE06": 8.84}, {"member": "1×2", "note": "It keeps its phase only while its symmetry is held.", "r²SCAN+rVV10": 8.4, "one-shot HSE06": 9.12, "HSE06": 9.14}, {"member": "2×1", "note": "It keeps its phase only while its symmetry is held.", "r²SCAN+rVV10": 8.49, "one-shot HSE06": 9.21, "HSE06": 9.24}], "agreement": {"margin": 0.05, "all methods": {"on_each_member's_sign": {"agree": 3, "disagree": 0}, "on_each_pair's_order": {"agree": 3, "disagree": 0}}, "one-shot HSE06 against r²SCAN+rVV10": {"on_each_member's_sign": {"agree": 3, "disagree": 0}, "on_each_pair's_order": {"agree": 3, "disagree": 0}, "mean_difference": 0.723, "mean_absolute_difference_as_percent_of_the_mean_size": 8.7, "mean_absolute_difference_in_changes_between_members_as_percent_of_their_mean_size": 2.5}, "HSE06 against r²SCAN+rVV10": {"on_each_member's_sign": {"agree": 3, "disagree": 0}, "on_each_pair's_order": {"agree": 3, "disagree": 0}, "mean_difference": 0.747, "mean_absolute_difference_as_percent_of_the_mean_size": 9.0, "mean_absolute_difference_in_changes_between_members_as_percent_of_their_mean_size": 2.5}}}, {"quantity": "the mean surface stress, in N/m", "methods_and_checks": ["Single points, in VASP unless another code is named, on r²SCAN+rVV10 structures that the learned potential PET-MAD searched, at 0 K with static nuclei. One-shot HSE06 is HSE06's energy and levels on r²SCAN+rVV10's orbitals, without self-consistency. It hasn't been checked against measurements. A search with twice the effort, from another seed, found a lower form, by over 0.02 J/m², in 0 of 40 bare films that keep their phase. The largest gain was 0.00 J/m², or 0% of their mean surface energy. The records give the forms so found, but a film with no such start may have missed as much."], "members": [{"member": "1×1", "note": "A film that we count as having left this phase is 0.54 J/m² lower in r²SCAN+rVV10. Any faces with which it leaves its phase are passed over, so its faces needn't be those that it has at other thicknesses.", "r²SCAN+rVV10": 5.07}, {"member": "1×2", "note": "It keeps its phase only while its symmetry is held.", "r²SCAN+rVV10": 0.5}, {"member": "2×1", "note": "It keeps its phase only while its symmetry is held.", "r²SCAN+rVV10": 0.01}]}]}